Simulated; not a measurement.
{"formula": "Ti3Nb2Zn3", "space_group": "Immm", "property": "a calculation that gave no result", "of": {"calculation": "magnetocrystalline anisotropy", "settings": {"functional": "r2SCAN", "self-consistent": false}}, "method": {"name": "magnetocrystalline anisotropy, for the crystal as relaxed in r²SCAN", "program": "dft"}, "notes": ["The remaining notes are on the crystal's structure and ground state.", "r²SCAN can give a metal moments that are too large, or that the real one lacks, and can choose the wrong order."], "caution": "The crystal's structure or ground state is in some doubt; see the notes after the results.", "structure": {"cell": {"a": 4.004, "b": 3.872, "c": 16.687}, "sites": [["Ti", "2a", 0, 0, 0], ["Ti", "4j", 0.5, 0, 0.1175], ["Nb", "4i", 0, 0, 0.2465], ["Zn", "2c", 0.5, 0.5, 0], ["Zn", "4j", 0.5, 0, 0.3761]], "relaxed_in": "r²SCAN", "starting_structure": "a calculated one from the Alexandria database"}, "ground_state": {"method": "r²SCAN", "program": "dft", "energy_above_hull_meV_per_atom": 60, "magnetic_order": "antiferromagnetic", "kind_of_order_is_decided_in_this_method": false}, "notes_on_the_results": {"notes": ["The anisotropy is not settled, since the spins' response to spin–orbit coupling could not be solved.", "The remaining notes are on the crystal's structure and ground state.", "The magnetic order is undecided, since the lowest states are too close to rank with confidence."]}, "run_times": {"this_calculation": ["r²SCAN single point with force-theorem magnetic anisotropy, stopped by an error (16 atoms, 200 k-points, spin-polarised): 61 s on 16 vCPUs (AMD EPYC)."]}}